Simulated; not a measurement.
{"title": "A matched pair for the selective deposition of Mo: MoO₂Br₂, with no inhibitor, on Mo(110) and on ZrO₂", "precursor": "MoO₂Br₂ [dibromodioxomolybdenum]", "co-reactant": "H₂ [hydrogen]", "series": ["Selective deposition: each precursor, with no inhibitor, on two surfaces. The first is bare Mo(110), and the second is hydroxylated monoclinic ZrO₂(-111), with 4.5 bridging OH per nm²", "Selective deposition: MoO₂Br₂ [dibromodioxomolybdenum], with no inhibitor, on two surfaces. The first is bare Mo(110), and the second is each member in turn"], "method": "Plane-wave PAW DFT, on periodic slabs. Learned potentials quenched any glass and proposed the poses and paths, and r²SCAN+rVV10 refined the lowest, so it gives the structures, bond lengths and charges. The other functionals' energies are single points on those structures, with hybrids only where the slab has a gap. A lower pose or path may exist, and only a few sorts of first reaction were searched.", "known_errors": "Such calculations failed our test of whether they predict a measured selectivity. A kinetic rule, which we fixed beforehand, turned their energies into a call of growth on one surface, on the other, or with no selectivity. It was right for 22 of 50 published cases (44%), where always saying “no selectivity” is right for 25. Of the 25 selective cases it got 6 and had 3 backwards, and it called 9 of the other 25 selective. Where all the functionals agreed it was right for 19 of 38. On 24 further cases it got 11, as does that same guess. This tests the slabs, the energies and that rule together, and says nothing of any one energy's accuracy. The simpler comparisons of rates that are given here weren't tested themselves, and neither they nor the methods' agreement should be read as a forecast of whether or where a film grows. Each surface is one small, ideal patch, which is taken to stay as it is. A rate is that of the most reactive site that was found, however scarce, so a face with few such sites can seem as reactive as one with many. Steps, grain boundaries, dirt, later reactions, the precursor's decomposition in the gas and the growth of nuclei are left out, so a ratio of first steps' rates isn't a film's selectivity. This method's transition states missed our check against measurements: r²SCAN+rVV10 put 18 of 19, mostly of small molecules on silicon and metals, lower against the gas than experiments do, and was off by 0.38 eV on average (76% of their mean size, or 3.7 decades in a rate at 250 °C), and rev-vdW-DF2 by 0.30 eV (59%). A second check judged r²SCAN+rVV10's mean errors by pass marks that we fixed beforehand. Its measurements are mostly of small molecules, and its desorptions mostly of weakly bound ones, near 200 K. The 55 free-energy barriers to desorption from metals were 22% off, mostly too high, which passes, but is no better than guessing one value for all (rev-vdW-DF2 was 30% off, mostly too low, and misses). Without Au and Ag r²SCAN+rVV10's error is 32%, which would miss. The 31 on bare oxides and graphite were 18% off, which passes (rev-vdW-DF2 was 29% off, and misses). The 20 prefactors of desorption were 1.5 decades off, mostly too high, which only just passes, but is no better than guessing one value for all. The 16 free-energy barriers to a first reaction on metals were 26% off, mostly too low, which misses (rev-vdW-DF2 was 26% off, mostly too low, and misses). The 14 free-energy barriers to a layer's decomposition on metals were 51% off, mostly too high, which misses, and is no better than guessing one value for all (rev-vdW-DF2 was 50% off, and misses). The worst was four times too high, in a perfect layer that left its fragments no free site, and 3 more layers gave no value. The 10 chances that a precursor reacts at a collision were 4.2 decades off, too high in 8, which misses, and is no better than guessing one value for all (rev-vdW-DF2 was 4.0 decades off, too high in 8, and misses). About half of those references are our estimates from the dose that saturates a face, whereas the calculation is for its best site. The 12 chances that H₂ or CH₄ reacts at a collision with a metal were 1.6 decades off, too high in 12, which passes (rev-vdW-DF2 was 1.0 decades off, too high in 10, and passes). The 43 full layers' densities were 27% off, which misses. On metals the outcome was right for 42 of 43 molecules that react on heating, and 18 of 27 that leave whole, which misses. Another 5 of its slowest cases hadn't ended. No rate was checked for a precursor of Mo, Ru or Hf, on a native oxide, or for any precursor on a layer.", "definitions": "Energies are electronic ones, in eV, with no zero-point term. A binding energy, a top and a reaction energy count from the surface and the molecule apart, and are negative where they lie lower. A reaction's top is its highest saddle, or what stands in for one, and its products may lie higher still. Its barrier is that top above the whole molecule's bound state, as it's given. No barrier was searched between that state and the gas or a path's start, so the desorption barrier is taken as the binding's size. A reaction's values are those of the site where its path was followed, and its product may lie lower at another. A table of the fastest reaction's rates takes each method's own fastest at each temperature. A star marks what is bound to the surface, and ·H a molecule or ligand that has taken up a hydrogen.", "rates": {"about": "Rates are by transition-state theory, from each named method's energies on r²SCAN+rVV10's structures, with a value for each temperature. The spread is the range of the methods' logarithms. rev-vdW-DF2 and optB88-vdW are close kin, so their agreement shows little. Gases are ideal, with their translation, rigid rotation, symmetry number and spin. Calculated vibrations are r²SCAN+rVV10's harmonic ones, of the whole molecule and of the surface's light atoms that it engages. A small imaginary one counts as real, and any under 50 cm⁻¹ is raised to that. Estimated vibrations come from a rule of ours, which turns a gas's rigid motions into soft vibrations and is fitted to calculated ones, so their prefactors are only typical ones. On 919 calculated states, most of them outside that fit, it misses the free energy's thermal part by 12% on average (about 13-fold in a rate at 280 °C), and by far more with bulky ligands, so it's shifted to match a like calculated state where there is one. Where H₂ meets a precursor's fragment, the estimate for a top or an added product is instead the median of the like calculated ones, which misses those by 7% on average. Every site is taken to cover 0.2 nm², to match the calculated one, to ignore its neighbours and to trap each molecule that strikes it while it's empty. Desorption follows from that by detailed balance. “At once” marks a constant over kT/h, about 10¹³ s⁻¹, where this theory fails and no spread is given. A reaction's rate is how fast an unreacted site is converted for good, if that were its only reaction. A product can fall back until its by-product leaves, or until a further step uses it up, which is assumed to take a second. Only the time that a site spends unreacted is counted, so a rate can exceed that step's. A reaction with no barrier, whose product lies below the bound molecule, is taken straight from the gas, with no wait as that molecule, so its rate is an upper limit. An H atom that splits off an arriving molecule on a metal is assumed not to return. The rate includes the wait for a molecule, so it can't exceed the collisions, and methods that all reach that limit may still differ on the barrier. Tunnelling, other conformers and a weakly bound molecule's free gliding are left out, so the spread isn't the whole error. These are single steps on an ideal face, and not rates of growth.", "celsius": [250, 400, 550], "pressures_Pa": {"precursor": 10, "co-reactant": 100}}, "surfaces": {"Mo(110)": {"is": "bare Mo(110)", "work_function_eV": {"r²SCAN+rVV10": 4.74}}, "ZrO₂": {"is": "hydroxylated monoclinic ZrO₂(-111), with 4.5 bridging OH per nm²", "note": "Every OH bridges two Zr, whereas half of those on the like face of HfO₂ are terminal, so the two differ in their sites as well as their cation.", "slab's_band_edges_from_the_vacuum_eV": {"r²SCAN+rVV10": {"highest_filled": -6.52, "lowest_empty": -2.09}, "HSE06-D3(BJ)": {"highest_filled": -7.22, "lowest_empty": -1.67}}}}, "precursor_on_the_clean_surfaces": {"Mo(110)": {"cell": "1.12 nm², 64 atoms before the gas, 3×3 k-points and 540 eV", "doubts": ["Some of these results are doubtful; see the notes after them."], "whole_molecule": {"held_by": "4 bonds between its Mo and the face's Mo, 5 bonds between its O and the face's Mo and 5 bonds between its Br and the face's Mo", "shortest_distances_Å": {"its Mo to the face's Mo": 2.29, "its O to the face's Mo": 2.05, "its Br to the face's Mo": 2.72}, "its_most_stretched_bond": "Mo–O, by 23%", "bader_charge_of_the_bound_molecule_e": -2.35, "binding_energy_eV": {"r²SCAN+rVV10": -5.66, "rev-vdW-DF2": -5.09, "optB88-vdW": -5.04, "spread": "0.62 eV (11%)"}, "vibrations": "calculated", "desorption": {"log10_prefactor_per_second_at_400_C": 18.0, "log10_rate_constant_per_second": {"r²SCAN+rVV10": [-35.5, -23.5, -16.0], "rev-vdW-DF2": [-30.0, -19.3, -12.5], "optB88-vdW": [-29.5, -18.9, -12.2], "spread": [6.0, 4.6, 3.8]}}}, "fastest_reaction_by_r²SCAN+rVV10_at_400_C": {"equation": "MoO₂Br₂ → MoBr* + O* + O* + Br*, in which further bonds part too", "doubts": ["Some of these results are doubtful; see the notes after them."], "sort": "scission of its Mo–Br bond", "bader_charge_of_the_gas's_atoms_at_its_end_e": -2.98, "reaction_energy_eV": {"r²SCAN+rVV10": -6.62, "rev-vdW-DF2": -5.99, "optB88-vdW": -5.91, "spread": "0.71 eV (11%)"}, "vibrations": "calculated", "notes_on_the_results": {"doubts": ["No barrier was found on the path to its product, so its rate is an upper limit.", "Bonds other than its own changed too, and the energies include that.", "Its reaction energy is that of a lower form of the product, to which no way was calculated."]}}, "log10_rate_of_the_fastest_reaction_per_site_per_second": {"r²SCAN+rVV10": [4.1, 4.1, 4.0], "rev-vdW-DF2": [4.1, 4.1, 4.0], "optB88-vdW": [4.1, 4.1, 4.0], "spread": [0.0, 0.0, 0.0]}, "other_reactions": [{"equation": "MoO₂Br₂ → MoOBr₂* + O*", "doubts": ["Some of these results are doubtful; see the notes after them."], "r²SCAN+rVV10": {"top_eV": -5.58, "reaction_energy_eV": -6.07}, "notes_on_the_results": {"doubts": ["At 400 °C its product mostly falls back.", "Its saddle is DFT's version of a proposed path's top, and wasn't joined to the reactants and the product, so a higher one may lie on the way."]}}], "notes_on_the_results": {"doubts": ["The bound molecule has a bond far longer than in the gas (Mo–O, by 23%), so it's only loosely called whole."]}}}, "co_reactant_on_the_clean_surface": {"Mo(110)": {"cell": "1.12 nm², 64 atoms before the gas, 3×3 k-points and 510 eV", "whole_molecule": {"held_by": "2 bonds between its H and the face's Mo", "shortest_distances_Å": {"its H to the face's Mo": 1.88}, "its_most_stretched_bond": "H–H, by 17%", "bader_charge_of_the_bound_molecule_e": -0.17, "binding_energy_eV": {"r²SCAN+rVV10": -0.5, "rev-vdW-DF2": -0.4, "optB88-vdW": -0.35, "spread": "0.15 eV (30%)"}, "vibrations": "calculated", "desorption": {"log10_prefactor_per_second_at_400_C": 14.4, "log10_rate_constant_per_second": {"r²SCAN+rVV10": [10.2, 11.2, 11.7], "rev-vdW-DF2": [11.1, 11.9, 12.3], "optB88-vdW": [11.6, 12.3, 12.6], "spread": [1.4, 1.1, 0.9]}}}, "fastest_reaction_by_r²SCAN+rVV10_at_400_C": {"equation": "H₂ → H* + H*", "doubts": ["Some of these results are doubtful; see the notes after them."], "sort": "scission of its H–H bond", "lengths_at_its_top_Å": {"H–H, parting": 1.06}, "bader_charge_of_the_gas's_atoms_at_its_end_e": -0.98, "barrier_eV": {"r²SCAN+rVV10": 0.05, "rev-vdW-DF2": 0.07, "optB88-vdW": 0.08, "spread": "0.03 eV"}, "top_eV": {"r²SCAN+rVV10": -0.45, "rev-vdW-DF2": -0.34, "optB88-vdW": -0.27, "spread": "0.18 eV (40%)"}, "reaction_energy_eV": {"r²SCAN+rVV10": -1.62, "rev-vdW-DF2": -1.41, "optB88-vdW": -1.33, "spread": "0.29 eV (18%)"}, "vibrations": "calculated", "log10_prefactor_per_second_at_400_C": 13.0, "notes_on_the_results": {"doubts": ["By r²SCAN+rVV10 at 400 °C its H could return within a second, so its rate holds only if that H is carried off."]}}, "log10_rate_of_the_fastest_reaction_per_site_per_second": {"r²SCAN+rVV10": [6.2, 6.2, 6.1], "rev-vdW-DF2": [6.2, 6.1, 6.0], "optB88-vdW": [6.2, 6.0, 5.9], "spread": [0.0, 0.2, 0.2]}}}, "co_reactant_on_what_the_precursor_leaves_at_250_C": {"ZrO₂": {"the_fragment": "It's the product of O–H* + MoO₂Br₂ → O–MoO₂Br* + HBr. The fragment is taken as given. By r²SCAN+rVV10 at 250 °C and 10 Pa it forms at 10^4.1 s⁻¹ for each site. ·H₂ marks a ligand that has taken up two hydrogens. An atom that is called the face's may be the fragment's.", "cell": "1.33 nm², 129 atoms before the gas, 1×1 k-points and 540 eV", "doubts": ["Some of these results are doubtful; see the notes after them."], "whole_molecule": {"shortest_distances_Å": {"its H to the face's Zr": 2.56}, "bader_charge_of_the_bound_molecule_e": 0.01, "binding_energy_eV": {"r²SCAN+rVV10": -0.19, "rev-vdW-DF2": -0.15, "optB88-vdW": -0.18, "HSE06-D3(BJ)": -0.2, "ωB97M-V": -0.2, "spread": "0.05 eV (26%)"}, "vibrations": "calculated", "desorption": {"log10_rate_constant_per_second": {"r²SCAN+rVV10": [13.0, "at once", "at once"], "rev-vdW-DF2": ["at once", "at once", "at once"], "optB88-vdW": ["at once", "at once", "at once"], "HSE06-D3(BJ)": [12.9, 13.1, 13.2], "ωB97M-V": [12.9, 13.1, 13.2]}}}, "fastest_reaction_by_r²SCAN+rVV10_at_400_C": {"equation": "MoO₂Br* + H₂ → MoHO₂* + HBr", "sort": "transfer of its hydrogen to the fragment's Br", "lengths_at_its_top_Å": {"H–H, parting": 0.98, "H–Br, forming": 1.74, "Mo–H, forming": 1.89}, "barrier_eV": {"r²SCAN+rVV10": 1.68, "rev-vdW-DF2": 1.67, "optB88-vdW": 1.73, "HSE06-D3(BJ)": 1.62, "ωB97M-V": 1.85, "spread": "0.23 eV (14%)"}, "top_eV": {"r²SCAN+rVV10": 1.49, "rev-vdW-DF2": 1.52, "optB88-vdW": 1.56, "HSE06-D3(BJ)": 1.42, "ωB97M-V": 1.65, "spread": "0.23 eV (15%)"}, "reaction_energy_with_the_by_product_in_the_gas_eV": {"r²SCAN+rVV10": 1.71, "rev-vdW-DF2": 1.64, "optB88-vdW": 1.68, "HSE06-D3(BJ)": 1.61, "ωB97M-V": 1.41, "spread": "0.30 eV (18%)"}, "desorption_barrier_of_the_by_product_eV": {"r²SCAN+rVV10": 0.29, "rev-vdW-DF2": 0.21, "optB88-vdW": 0.22, "HSE06-D3(BJ)": 0.34, "ωB97M-V": -0.05, "spread": "0.39 eV (134%)"}, "vibrations": "calculated", "log10_prefactor_per_second_at_400_C": 11.3}, "log10_rate_of_the_fastest_reaction_per_site_per_second": {"r²SCAN+rVV10": [-10.9, -7.7, -5.6], "rev-vdW-DF2": [-11.1, -7.8, -5.8], "optB88-vdW": [-11.5, -8.1, -6.0], "HSE06-D3(BJ)": [-10.2, -7.1, -5.2], "ωB97M-V": [-12.4, -8.8, -6.6], "spread": [2.2, 1.7, 1.4]}, "other_reactions": [{"equation": "MoO₂Br* + H₂ → (MoO₂Br·H₂)*, with its H–H bond parted", "r²SCAN+rVV10": {"top_eV": 1.53, "reaction_energy_eV": 0.12}, "notes_on_the_results": {"doubts": ["At 400 °C its product mostly falls back."]}}, {"equation": "MoO₂Br* + H₂ → MoHOBr(OH)*", "r²SCAN+rVV10": {"top_eV": 1.55, "reaction_energy_eV": 0.37}, "notes_on_the_results": {"doubts": ["At 400 °C its product mostly falls back."]}}], "notes_on_the_results": {"doubts": ["D3's coefficients for Mo switch near these structures, by a step of about 0.10 eV for each such atom, so HSE06-D3(BJ)'s values are less sure."]}}}, "comparison": {"about": "These are calculated steps on ideal slabs, and no forecast of whether or where a film grows, even where the methods agree. A rule that we built on such steps called 22 of 50 published cases of selective deposition rightly (44%), where always saying “no selectivity” gets 25. What follows comes from the same states as the rates above. The precursor's uptake is how often an empty site gains it for at least a second. Where the bound molecule stays that long, every collision is assumed to count, less any that a calculated saddle before that state turns back. Otherwise it's the collisions times the chance of its likeliest reaction that leaves its central atom there. It has a range where a product can fall back or carry that atom off, or where the whole molecule, if it ignored its neighbours, would fill most sites but leaves within a second, as the further step that uses that state up takes a second or no time. Where r²SCAN+rVV10 has a by-product leave within that second, its calculated exit is the further step, and gives no range.", "log10_of_the_precursor's_uptake_on_Mo(110)_over_that_on_ZrO₂": {"r²SCAN+rVV10": [0.0, 0.0, 0.0], "rev-vdW-DF2": [0.0, 0.0, 0.0], "optB88-vdW": [0.0, 0.0, 0.0], "spread": [0.0, 0.0, 0.0]}, "at_400_C": "By r²SCAN+rVV10, on Mo(110) the precursor binds by 5.7 eV and stays, and is assumed to be taken up at every collision, which is an upper limit, as any barrier on its way in is left out. On Mo(110) its bound state already has a bond far longer than in the gas, and so is partly reacted. On ZrO₂ the precursor binds by 2.7 eV and stays, and is assumed to be taken up at every collision, which is an upper limit, as any barrier on its way in is left out. On ZrO₂ its bound state already has a bond far longer than in the gas, and so is partly reacted. On ZrO₂ the face has to rearrange to reach its bound state. Its calculated uptake is within tenfold on the two by all 3 methods. It's over 1 s⁻¹ on both by all 3 methods."}, "run_times": {"about": "Measured hours of all the calculations that this pair draws on, most of which other records share. A card is a GPU.", "programs": ["dft", "dft", "PET-MAD-S 1.6.0", "dft-python", "simple-dftd3 1.7"], "r²SCAN+rVV10": {"core_hours": 475.02, "card_hours": 0.01}, "rev-vdW-DF2": {"core_hours": 32.79}, "optB88-vdW": {"core_hours": 34.68}, "HSE06-D3(BJ)": {"core_hours": 104.33, "card_hours": 0.01}, "ωB97M-V": {"core_hours": 261.35, "card_hours": 0.01}, "searches, and other runs": {"core_hours": 251.52, "card_hours": 0.14}}}